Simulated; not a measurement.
{"material": "amorphous Be₀.₆Ga₀.₄O₁.₂ on 4H-SiC", "family": "amorphous insulators on GaN and silicon carbide", "design": {"channel": "4H-SiC", "host": "Be", "guest": "Ga", "share": 0.4, "nitrogen": 0}, "what": "one periodic stack of amorphous Be₀.₆Ga₀.₄O₁.₂ and 4H-SiC(0001), with two interfaces", "formula": "Be36Ga24C120H24O84Si120", "method": "Quenched from the melt with the learned potential PET-MAD, and partly relaxed in r²SCAN with the channel's inner planes held. The barriers use this stack's line-up, HSE06 edges for the channel, and dielectric-dependent PBE0 edges for the vibrating glass. The channel is two mirrored halves, whose backs are capped with hydrogen and face each other across a gap.", "check_against_measurements": {"summary": "Barriers for holes were compared with 18 photoemission values from three groups, mostly of simple oxides on GaN. A change of insulator within one group's values was 0.63 eV off, against 1.03 eV for predicting no change, but among the metal oxides alone it was hardly better than predicting no change. Barriers for electrons failed the same check (1.6 eV off, no better than no change), and oxynitrides, the interface's own dipole and the other properties are unchecked.", "properties": {"barrier for holes": {"bar": "missed, with an error in a change of 0.63 eV, where 0.5 was allowed and predicting no change gives 1.03", "least_change_taken_as_resolved": "0.65 eV"}}, "failed": {"barrier for electrons": "an error in a change of 1.63 eV, against a bar of 0.50 and 1.60 for predicting no change"}}, "known_limit": "Against 12 measured cases on GaN and SiC, ten of this method's conduction edges were within about 0.8 eV, as often high as low. MgO's was about 3 eV too low, and that of an oxide of Al and Ti 1.5 eV too high. So a change in the barrier for electrons between insulators was no better than predicting none.", "caveats": ["By our own rule, a cell is partly crystallised if its cations' strongest Bragg peak is over half a perfect crystal's. Glassy ones have 0.15 to 0.4 of it, and some lie between.", "The hybrid's gaps of these glasses can miss those of real films by about 2 eV either way. Silica's is 9.9 eV against a measured 8.9 (Afanas'ev and Stesmans, 2000), and MgO's barriers on GaN are 2.3 eV for holes and 0.1 for electrons, against a measured 1.2 and 2.8 (Supardan and colleagues, 2019)."], "quench_ps": 14.4, "partly_crystallised": false, "strongest_bragg_peak_of_the_cations": 0.156, "barriers_ev": {"electrons": -0.124, "holes": 3.272}, "r2scan_gap_at_one_k_point_ev": 1.634, "largest_force_left_ev_angstrom": 0.04, "structure_from_learned_potential": {"lattice_angstrom": [[9.228, 5.328, 0.0], [-9.228, 5.328, 0.0], [0.0, 0.0, 46.461]], "sites_fractional": [["Si", 0.0029, 0.5021, 0.5887], ["Si", 0.1727, 0.8371, 0.5921], ["Si", 0.0028, 0.0083, 0.5913], ["Si", 0.1692, 0.3335, 0.5901], ["Si", 0.3325, 0.6652, 0.5903], ["Si", 0.333, 0.1716, 0.5896], ["Si", 0.5015, 0.5036, 0.5895], ["Si", 0.6658, 0.8379, 0.5893], ["Si", 0.4958, 0.0025, 0.5902], ["Si", 0.6697, 0.3404, 0.5903], ["Si", 0.8338, 0.6714, 0.5917], ["Si", 0.8298, 0.1667, 0.5905], ["C", 0.1687, 0.6695, 0.5765], ["C", 0.3325, 0.003, 0.5765], ["C", 0.1673, 0.1694, 0.5754], ["C", 0.3342, 0.5008, 0.5764], ["C", 0.4973, 0.8351, 0.5765], ["C", 0.5031, 0.3377, 0.5764], ["C", 0.6684, 0.6712, 0.5767], ["C", 0.8334, 0.0026, 0.5763], ["C", 0.665, 0.1701, 0.577], ["C", 0.8359, 0.5052, 0.5766], ["C", 0.0026, 0.837, 0.5791], ["C", 0.9997, 0.3323, 0.577], ["Si", 0.1672, 0.6676, 0.5359], ["Si", 0.3328, 0.0001, 0.536], ["Si", 0.1665, 0.167, 0.5356], ["Si", 0.3334, 0.4999, 0.5357], ["Si", 0.4992, 0.8335, 0.5359], ["Si", 0.5006, 0.3339, 0.5358], ["Si", 0.6673, 0.6676, 0.5359], ["Si", 0.8336, 0.0007, 0.5359], ["Si", 0.6662, 0.1673, 0.536], ["Si", 0.8336, 0.5011, 0.5359], ["Si", 0.0005, 0.8339, 0.5369], ["Si", 0.9997, 0.3324, 0.536], ["C", 0.1667, 0.5, 0.5222], ["C", 0.3333, 0.8333, 0.5222], ["C", 0.1667, 1.0, 0.5222], ["C", 0.3333, 0.3333, 0.5222], ["C", 0.5, 0.6667, 0.5222], ["C", 0.5, 0.1667, 0.5222], ["C", 0.6667, 0.5, 0.5222], ["C", 0.8333, 0.8333, 0.5222], ["C", 0.6667, 1.0, 0.5222], ["C", 0.8333, 0.3333, 0.5222], ["C", 0.0, 0.6667, 0.5222], ["C", 0.0, 0.1667, 0.5222], ["Si", 0.1667, 0.5, 0.4814], ["Si", 0.3333, 0.8333, 0.4814], ["Si", 0.1667, 1.0, 0.4814], ["Si", 0.3333, 0.3333, 0.4814], ["Si", 0.5, 0.6667, 0.4814], ["Si", 0.5, 0.1667, 0.4814], ["Si", 0.6667, 0.5, 0.4814], ["Si", 0.8333, 0.8333, 0.4814], ["Si", 0.6667, 1.0, 0.4814], ["Si", 0.8333, 0.3333, 0.4814], ["Si", 0.0, 0.6667, 0.4814], ["Si", 0.0, 0.1667, 0.4814], ["C", 0.1667, 0.6667, 0.4679], ["C", 0.3333, 0.0, 0.4679], ["C", 0.1667, 0.1667, 0.4679], ["C", 0.3333, 0.5, 0.4679], ["C", 0.5, 0.8333, 0.4679], ["C", 0.5, 0.3333, 0.4679], ["C", 0.6667, 0.6667, 0.4679], ["C", 0.8333, 0.0, 0.4679], ["C", 0.6667, 0.1667, 0.4679], ["C", 0.8333, 0.5, 0.4679], ["C", 0.0, 0.8333, 0.4679], ["C", 0.0, 0.3333, 0.4679], ["Si", 0.1667, 0.6667, 0.4272], ["Si", 0.3333, 0.0, 0.4272], ["Si", 0.1667, 0.1667, 0.4272], ["Si", 0.3333, 0.5, 0.4272], ["Si", 0.5, 0.8333, 0.4272], ["Si", 0.5, 0.3333, 0.4272], ["Si", 0.6667, 0.6667, 0.4272], ["Si", 0.8333, 0.0, 0.4272], ["Si", 0.6667, 0.1667, 0.4272], ["Si", 0.8333, 0.5, 0.4272], ["Si", 0.0, 0.8333, 0.4272], ["Si", 0.0, 0.3333, 0.4272], ["C", 1.0, 0.5, 0.4138], ["C", 0.1667, 0.8333, 0.4138], ["C", 0.0, 0.0, 0.4138], ["C", 0.1667, 0.3333, 0.4138], ["C", 0.3333, 0.6667, 0.4138], ["C", 0.3333, 0.1667, 0.4138], ["C", 0.5, 0.5, 0.4138], ["C", 0.6667, 0.8333, 0.4138], ["C", 0.5, 1.0, 0.4138], ["C", 0.6667, 0.3333, 0.4138], ["C", 0.8333, 0.6667, 0.4138], ["C", 0.8333, 0.1667, 0.4138], ["Si", 1.0, 0.5, 0.3731], ["Si", 0.1667, 0.8333, 0.3731], ["Si", 0.0, 0.0, 0.3731], ["Si", 0.1667, 0.3333, 0.3731], ["Si", 0.3333, 0.6667, 0.3731], ["Si", 0.3333, 0.1667, 0.3731], ["Si", 0.5, 0.5, 0.3731], ["Si", 0.6667, 0.8333, 0.3731], ["Si", 0.5, 1.0, 0.3731], ["Si", 0.6667, 0.3333, 0.3731], ["Si", 0.8333, 0.6667, 0.3731], ["Si", 0.8333, 0.1667, 0.3731], ["C", 0.1667, 0.6667, 0.3595], ["C", 0.3333, 0.0, 0.3595], ["C", 0.1667, 0.1667, 0.3595], ["C", 0.3333, 0.5, 0.3595], ["C", 0.5, 0.8333, 0.3595], ["C", 0.5, 0.3333, 0.3595], ["C", 0.6667, 0.6667, 0.3595], ["C", 0.8333, 0.0, 0.3595], ["C", 0.6667, 0.1667, 0.3595], ["C", 0.8333, 0.5, 0.3595], ["C", 0.0, 0.8333, 0.3595], ["C", 0.0, 0.3333, 0.3595], ["H", 0.1667, 0.6667, 0.3365], ["H", 0.3333, 0.0, 0.3365], ["H", 0.1667, 0.1667, 0.3365], ["H", 0.3333, 0.5, 0.3365], ["H", 0.5, 0.8333, 0.3365], ["H", 0.5, 0.3333, 0.3365], ["H", 0.6667, 0.6667, 0.3365], ["H", 0.8333, 0.0, 0.3365], ["H", 0.6667, 0.1667, 0.3365], ["H", 0.8333, 0.5, 0.3365], ["H", 0.0, 0.8333, 0.3365], ["H", 0.0, 0.3333, 0.3365], ["Si", 0.0031, 0.5026, 0.0005], ["Si", 0.1667, 0.8305, 0.0021], ["Si", 0.9988, 0.9993, 0.0009], ["Si", 0.1682, 0.3296, 0.9987], ["Si", 0.331, 0.6655, 0.9993], ["Si", 0.3255, 0.1592, 0.0], ["Si", 0.4996, 0.5041, 0.0003], ["Si", 0.668, 0.8361, 0.9986], ["Si", 0.4969, 0.0032, 0.9987], ["Si", 0.6663, 0.3365, 0.0008], ["Si", 0.8358, 0.6716, 0.0011], ["Si", 0.8344, 0.1711, 0.9988], ["C", 0.1689, 0.6663, 0.0149], ["C", 0.3328, 0.9994, 0.0145], ["C", 0.1651, 0.1655, 0.0141], ["C", 0.3328, 0.5007, 0.0129], ["C", 0.4996, 0.835, 0.0114], ["C", 0.4961, 0.333, 0.0123], ["C", 0.6668, 0.6692, 0.0137], ["C", 0.8311, 0.0023, 0.0132], ["C", 0.6652, 0.1683, 0.0127], ["C", 0.8334, 0.5021, 0.0137], ["C", 0.001, 0.8331, 0.0146], ["C", 0.0023, 0.3341, 0.0128], ["Si", 0.1674, 0.6664, 0.0547], ["Si", 0.3335, 0.0001, 0.0545], ["Si", 0.1663, 0.1666, 0.0543], ["Si", 0.333, 0.5002, 0.0539], ["Si", 0.5, 0.8338, 0.0533], ["Si", 0.499, 0.3332, 0.0539], ["Si", 0.6667, 0.6674, 0.0543], ["Si", 0.8327, 0.0006, 0.0538], ["Si", 0.6663, 0.1667, 0.0538], ["Si", 0.8335, 0.5005, 0.0543], ["Si", 0.0001, 0.8332, 0.0547], ["Si", 0.0007, 0.3331, 0.0537], ["C", 0.1667, 0.5, 0.0676], ["C", 0.3333, 0.8333, 0.0676], ["C", 0.1667, 1.0, 0.0676], ["C", 0.3333, 0.3333, 0.0676], ["C", 0.5, 0.6667, 0.0676], ["C", 0.5, 0.1667, 0.0676], ["C", 0.6667, 0.5, 0.0676], ["C", 0.8333, 0.8333, 0.0676], ["C", 0.6667, 1.0, 0.0676], ["C", 0.8333, 0.3333, 0.0676], ["C", 0.0, 0.6667, 0.0676], ["C", 0.0, 0.1667, 0.0676], ["Si", 0.1667, 0.5, 0.1084], ["Si", 0.3333, 0.8333, 0.1084], ["Si", 0.1667, 1.0, 0.1084], ["Si", 0.3333, 0.3333, 0.1084], ["Si", 0.5, 0.6667, 0.1084], ["Si", 0.5, 0.1667, 0.1084], ["Si", 0.6667, 0.5, 0.1084], ["Si", 0.8333, 0.8333, 0.1084], ["Si", 0.6667, 1.0, 0.1084], ["Si", 0.8333, 0.3333, 0.1084], ["Si", 0.0, 0.6667, 0.1084], ["Si", 0.0, 0.1667, 0.1084], ["C", 0.1667, 0.6667, 0.122], ["C", 0.3333, 0.0, 0.122], ["C", 0.1667, 0.1667, 0.122], ["C", 0.3333, 0.5, 0.122], ["C", 0.5, 0.8333, 0.122], ["C", 0.5, 0.3333, 0.122], ["C", 0.6667, 0.6667, 0.122], ["C", 0.8333, 0.0, 0.122], ["C", 0.6667, 0.1667, 0.122], ["C", 0.8333, 0.5, 0.122], ["C", 0.0, 0.8333, 0.122], ["C", 0.0, 0.3333, 0.122], ["Si", 0.1667, 0.6667, 0.1626], ["Si", 0.3333, 0.0, 0.1626], ["Si", 0.1667, 0.1667, 0.1626], ["Si", 0.3333, 0.5, 0.1626], ["Si", 0.5, 0.8333, 0.1626], ["Si", 0.5, 0.3333, 0.1626], ["Si", 0.6667, 0.6667, 0.1626], ["Si", 0.8333, 0.0, 0.1626], ["Si", 0.6667, 0.1667, 0.1626], ["Si", 0.8333, 0.5, 0.1626], ["Si", 0.0, 0.8333, 0.1626], ["Si", 0.0, 0.3333, 0.1626], ["C", 1.0, 0.5, 0.176], ["C", 0.1667, 0.8333, 0.176], ["C", 0.0, 0.0, 0.176], ["C", 0.1667, 0.3333, 0.176], ["C", 0.3333, 0.6667, 0.176], ["C", 0.3333, 0.1667, 0.176], ["C", 0.5, 0.5, 0.176], ["C", 0.6667, 0.8333, 0.176], ["C", 0.5, 1.0, 0.176], ["C", 0.6667, 0.3333, 0.176], ["C", 0.8333, 0.6667, 0.176], ["C", 0.8333, 0.1667, 0.176], ["Si", 1.0, 0.5, 0.2168], ["Si", 0.1667, 0.8333, 0.2168], ["Si", 0.0, 0.0, 0.2168], ["Si", 0.1667, 0.3333, 0.2168], ["Si", 0.3333, 0.6667, 0.2168], ["Si", 0.3333, 0.1667, 0.2168], ["Si", 0.5, 0.5, 0.2168], ["Si", 0.6667, 0.8333, 0.2168], ["Si", 0.5, 1.0, 0.2168], ["Si", 0.6667, 0.3333, 0.2168], ["Si", 0.8333, 0.6667, 0.2168], ["Si", 0.8333, 0.1667, 0.2168], ["C", 0.1667, 0.6667, 0.2303], ["C", 0.3333, 0.0, 0.2303], ["C", 0.1667, 0.1667, 0.2303], ["C", 0.3333, 0.5, 0.2303], ["C", 0.5, 0.8333, 0.2303], ["C", 0.5, 0.3333, 0.2303], ["C", 0.6667, 0.6667, 0.2303], ["C", 0.8333, 0.0, 0.2303], ["C", 0.6667, 0.1667, 0.2303], ["C", 0.8333, 0.5, 0.2303], ["C", 0.0, 0.8333, 0.2303], ["C", 0.0, 0.3333, 0.2303], ["H", 0.1667, 0.6667, 0.2534], ["H", 0.3333, 0.0, 0.2534], ["H", 0.1667, 0.1667, 0.2534], ["H", 0.3333, 0.5, 0.2534], ["H", 0.5, 0.8333, 0.2534], ["H", 0.5, 0.3333, 0.2534], ["H", 0.6667, 0.6667, 0.2534], ["H", 0.8333, 0.0, 0.2534], ["H", 0.6667, 0.1667, 0.2534], ["H", 0.8333, 0.5, 0.2534], ["H", 0.0, 0.8333, 0.2534], ["H", 0.0, 0.3333, 0.2534], ["Be", 0.2558, 0.8004, 0.9049], ["O", 0.8014, 0.1334, 0.7622], ["O", 0.8496, 0.3034, 0.6756], ["Ga", 0.6801, 0.5192, 0.9481], ["O", 0.5022, 0.6622, 0.6745], ["O", 0.9108, 0.6118, 0.8805], ["O", 0.3891, 0.3596, 0.7649], ["Ga", 0.8214, 0.8058, 0.7782], ["Be", 0.2994, 0.9741, 0.9536], ["Ga", 0.4758, 0.3948, 0.8945], ["O", 0.1214, 0.0666, 0.9146], ["Ga", 0.1493, 0.8637, 0.8044], ["O", 0.6843, 0.0064, 0.669], ["Be", 0.9049, 0.6538, 0.8496], ["O", 0.4469, 0.0276, 0.7206], ["O", 0.3306, 0.9568, 0.9194], ["O", 0.5399, 0.0229, 0.8673], ["Be", 0.6764, 0.0635, 0.8479], ["Be", 0.4416, 0.034, 0.7529], ["Be", 0.3557, 0.9596, 0.6491], ["Ga", 0.8696, 0.6887, 0.6721], ["O", 0.302, 0.1246, 0.9652], ["O", 0.9866, 0.9808, 0.967], ["O", 0.3201, 0.6427, 0.6256], ["Be", 0.0462, 0.5152, 0.8092], ["Be", 0.6165, 0.4105, 0.8462], ["O", 0.1422, 0.6663, 0.7929], ["O", 0.1977, 0.0731, 0.8074], ["O", 0.6858, 0.5139, 0.6717], ["O", 0.8271, 0.8793, 0.9205], ["O", 0.3309, 0.1779, 0.6236], ["Be", 0.4478, 0.1401, 0.6998], ["Be", 0.5157, 0.6827, 0.7071], ["Be", 0.4338, 0.2637, 0.7472], ["Ga", 0.5144, 0.5642, 0.7627], ["Ga", 0.3797, 0.2451, 0.8004], ["O", 0.6893, 0.6015, 0.7795], ["O", 0.1352, 0.6692, 0.919], ["O", 0.3891, 0.1012, 0.6697], ["Ga", 0.3553, 0.9521, 0.8561], ["O", 0.4903, 0.2838, 0.7166], ["O", 0.8082, 0.6571, 0.6273], ["O", 0.3507, 0.937, 0.8169], ["Be", 0.8784, 0.9863, 0.8479], ["Ga", 0.6677, 0.8288, 0.6625], ["O", 0.0452, 0.7948, 0.8375], ["Be", 0.9772, 0.2429, 0.7527], ["Ga", 0.0556, 0.7502, 0.7406], ["Be", 0.7612, 0.4764, 0.893], ["O", 0.318, 0.6572, 0.9631], ["O", 0.2342, 0.0069, 0.8704], ["Ga", 0.948, 0.3123, 0.8431], ["O", 0.5262, 0.7556, 0.912], ["Be", 0.6468, 0.0149, 0.6363], ["Ga", 0.06, 0.1315, 0.8063], ["Be", 0.7044, 0.92, 0.8117], ["Be", 0.654, 0.5099, 0.6374], ["O", 0.4975, 0.0015, 0.6259], ["Be", 0.8574, 0.8566, 0.9524], ["O", 0.3334, 0.4287, 0.9144], ["O", 0.5227, 0.8133, 0.7233], ["O", 0.8769, 0.9459, 0.8089], ["O", 0.8528, 0.4422, 0.9175], ["O", 0.7687, 0.5575, 0.8326], ["O", 0.8175, 0.8257, 0.6815], ["Ga", 0.5232, 0.4414, 0.6948], ["Be", 0.2452, 0.6221, 0.8545], ["Ga", 0.7804, 0.2862, 0.9404], ["O", 0.6366, 0.8182, 0.7845], ["O", 0.1888, 0.3245, 0.9642], ["O", 0.6569, 0.8593, 0.6241], ["O", 0.4736, 0.0101, 0.9636], ["O", 0.6386, 0.1523, 0.9163], ["Be", 0.2638, 0.0698, 0.902], ["O", 0.9073, 0.3514, 0.8048], ["Be", 0.6557, 0.201, 0.8824], ["O", 0.8298, 0.6846, 0.9651], ["O", 0.7892, 0.2064, 0.8643], ["Ga", 0.5164, 0.7868, 0.8719], ["Be", 0.2577, 0.3885, 0.7813], ["O", 0.3036, 0.3726, 0.8142], ["Be", 0.0647, 0.1776, 0.6416], ["O", 0.3439, 0.5675, 0.7719], ["O", 0.0081, 0.0345, 0.6255], ["O", 0.8018, 0.1551, 0.6256], ["Be", 0.1421, 0.663, 0.9523], ["Be", 0.7899, 0.1981, 0.7918], ["Be", 0.0768, 0.9193, 0.859], ["O", 0.3159, 0.8234, 0.6711], ["O", 0.5106, 0.5096, 0.625], ["O", 0.5102, 0.5178, 0.964], ["O", 0.6831, 0.3724, 0.6262], ["O", 0.8301, 0.1837, 0.964], ["O", 0.9339, 0.7451, 0.7145], ["O", 0.6733, 0.354, 0.9649], ["Be", 0.9655, 0.9682, 0.9027], ["Be", 0.3896, 0.4784, 0.8393], ["O", 0.3897, 0.6239, 0.849], ["Ga", 0.0388, 0.3512, 0.6904], ["O", 0.9852, 0.6114, 0.6686], ["O", 0.9872, 0.1628, 0.8399], ["O", 0.3669, 0.3525, 0.6702], ["O", 0.0359, 0.3438, 0.7284], ["Be", 0.8545, 0.8347, 0.7142], ["O", 0.3013, 0.7688, 0.8737], ["Ga", 0.6689, 0.9357, 0.7516], ["Ga", 0.3374, 0.496, 0.65], ["O", 0.1762, 0.3299, 0.6257], ["O", 0.1805, 0.8231, 0.9668], ["O", 0.0953, 0.5073, 0.8417], ["O", 0.6554, 0.5269, 0.9106], ["O", 0.0925, 0.2565, 0.7766], ["O", 0.1927, 0.5123, 0.6729], ["O", 0.0148, 0.8189, 0.7734], ["O", 0.6788, 0.8304, 0.9633], ["Be", 0.8362, 0.155, 0.6629], ["O", 0.2006, 0.8373, 0.6271], ["O", 0.0105, 0.5029, 0.6239], ["O", 0.5453, 0.5767, 0.7234], ["Ga", 0.3798, 0.8454, 0.7068], ["O", 0.017, 0.5248, 0.9664], ["O", 0.6616, 0.0649, 0.8114], ["O", 0.2214, 0.7449, 0.7352], ["O", 0.9961, 0.1825, 0.67], ["Be", 0.361, 0.2137, 0.6545], ["Ga", 0.853, 0.4294, 0.6498], ["Be", 0.6748, 0.8375, 0.929], ["O", 0.4233, 0.1467, 0.7684], ["O", 0.953, 0.9381, 0.8696], ["Be", 0.4975, 0.0473, 0.9302], ["Be", 0.4956, 0.9856, 0.8007], ["Ga", 0.2403, 0.2311, 0.9367], ["Ga", 0.4013, 0.5833, 0.9378], ["Ga", 0.3005, 0.7115, 0.7693], ["O", 0.6425, 0.3399, 0.8744], ["O", 0.6898, 0.9093, 0.8484], ["O", 0.3879, 0.2218, 0.9128], ["O", 0.4591, 0.9146, 0.7702], ["Be", 0.9842, 0.5815, 0.9056], ["O", 0.8139, 0.8847, 0.7416], ["Be", 0.6843, 0.5024, 0.8051], ["O", 0.4905, 0.4467, 0.8571], ["O", 0.5661, 0.3429, 0.8134], ["Ga", 0.1713, 0.6576, 0.6504]]}, "structure_after_r2scan": {"lattice_angstrom": [[9.228, 5.328, 0.0], [-9.228, 5.328, 0.0], [0.0, 0.0, 46.461]], "sites_fractional": [["Si", 0.0025, 0.5001, 0.5884], ["Si", 0.1725, 0.8349, 0.5918], ["Si", 0.0021, 0.006, 0.5909], ["Si", 0.1685, 0.3314, 0.5898], ["Si", 0.332, 0.6627, 0.59], ["Si", 0.3325, 0.1692, 0.5895], ["Si", 0.5007, 0.5014, 0.5892], ["Si", 0.6653, 0.8362, 0.5889], ["Si", 0.4956, 0.0004, 0.5898], ["Si", 0.669, 0.3381, 0.5898], ["Si", 0.8335, 0.6696, 0.5911], ["Si", 0.8295, 0.1649, 0.5902], ["C", 0.1683, 0.6677, 0.5764], ["C", 0.3323, 0.0014, 0.5764], ["C", 0.167, 0.1675, 0.5753], ["C", 0.3337, 0.4989, 0.5762], ["C", 0.4968, 0.8329, 0.5764], ["C", 0.5023, 0.3356, 0.5763], ["C", 0.6678, 0.6694, 0.5766], ["C", 0.8331, 0.0009, 0.5762], ["C", 0.6648, 0.1684, 0.5769], ["C", 0.8357, 0.5035, 0.5764], ["C", 0.0025, 0.8354, 0.579], ["C", 0.9994, 0.3308, 0.5768], ["Si", 0.1673, 0.6674, 0.5358], ["Si", 0.3328, 0.9998, 0.5359], ["Si", 0.1664, 0.1667, 0.5355], ["Si", 0.3333, 0.4994, 0.5356], ["Si", 0.4989, 0.833, 0.5358], ["Si", 0.5004, 0.3335, 0.5357], ["Si", 0.6671, 0.6673, 0.5358], ["Si", 0.8336, 0.0004, 0.5358], ["Si", 0.666, 0.167, 0.5359], ["Si", 0.8336, 0.5009, 0.5358], ["Si", 0.0006, 0.8336, 0.5368], ["Si", 0.9996, 0.3319, 0.5359], ["C", 0.1667, 0.5, 0.5222], ["C", 0.3333, 0.8333, 0.5222], ["C", 0.1667, 1.0, 0.5222], ["C", 0.3333, 0.3333, 0.5222], ["C", 0.5, 0.6667, 0.5222], ["C", 0.5, 0.1667, 0.5222], ["C", 0.6667, 0.5, 0.5222], ["C", 0.8333, 0.8333, 0.5222], ["C", 0.6667, 1.0, 0.5222], ["C", 0.8333, 0.3333, 0.5222], ["C", 0.0, 0.6667, 0.5222], ["C", 0.0, 0.1667, 0.5222], ["Si", 0.1667, 0.5, 0.4814], ["Si", 0.3333, 0.8333, 0.4814], ["Si", 0.1667, 1.0, 0.4814], ["Si", 0.3333, 0.3333, 0.4814], ["Si", 0.5, 0.6667, 0.4814], ["Si", 0.5, 0.1667, 0.4814], ["Si", 0.6667, 0.5, 0.4814], ["Si", 0.8333, 0.8333, 0.4814], ["Si", 0.6667, 1.0, 0.4814], ["Si", 0.8333, 0.3333, 0.4814], ["Si", 0.0, 0.6667, 0.4814], ["Si", 0.0, 0.1667, 0.4814], ["C", 0.1667, 0.6667, 0.4679], ["C", 0.3333, 0.0, 0.4679], ["C", 0.1667, 0.1667, 0.4679], ["C", 0.3333, 0.5, 0.4679], ["C", 0.5, 0.8333, 0.4679], ["C", 0.5, 0.3333, 0.4679], ["C", 0.6667, 0.6667, 0.4679], ["C", 0.8333, 0.0, 0.4679], ["C", 0.6667, 0.1667, 0.4679], ["C", 0.8333, 0.5, 0.4679], ["C", 0.0, 0.8333, 0.4679], ["C", 0.0, 0.3333, 0.4679], ["Si", 0.1667, 0.6667, 0.4272], ["Si", 0.3333, 0.0, 0.4272], ["Si", 0.1667, 0.1667, 0.4272], ["Si", 0.3333, 0.5, 0.4272], ["Si", 0.5, 0.8333, 0.4272], ["Si", 0.5, 0.3333, 0.4272], ["Si", 0.6667, 0.6667, 0.4272], ["Si", 0.8333, 0.0, 0.4272], ["Si", 0.6667, 0.1667, 0.4272], ["Si", 0.8333, 0.5, 0.4272], ["Si", 0.0, 0.8333, 0.4272], ["Si", 0.0, 0.3333, 0.4272], ["C", 1.0, 0.5, 0.4138], ["C", 0.1667, 0.8333, 0.4138], ["C", 0.0, 0.0, 0.4138], ["C", 0.1667, 0.3333, 0.4138], ["C", 0.3333, 0.6667, 0.4138], ["C", 0.3333, 0.1667, 0.4138], ["C", 0.5, 0.5, 0.4138], ["C", 0.6667, 0.8333, 0.4138], ["C", 0.5, 1.0, 0.4138], ["C", 0.6667, 0.3333, 0.4138], ["C", 0.8333, 0.6667, 0.4138], ["C", 0.8333, 0.1667, 0.4138], ["Si", 1.0, 0.5, 0.3731], ["Si", 0.1667, 0.8333, 0.3731], ["Si", 0.0, 0.0, 0.3731], ["Si", 0.1667, 0.3333, 0.3731], ["Si", 0.3333, 0.6667, 0.3731], ["Si", 0.3333, 0.1667, 0.3731], ["Si", 0.5, 0.5, 0.3731], ["Si", 0.6667, 0.8333, 0.3731], ["Si", 0.5, 1.0, 0.3731], ["Si", 0.6667, 0.3333, 0.3731], ["Si", 0.8333, 0.6667, 0.3731], ["Si", 0.8333, 0.1667, 0.3731], ["C", 0.1667, 0.6667, 0.3595], ["C", 0.3333, 0.0, 0.3595], ["C", 0.1667, 0.1667, 0.3595], ["C", 0.3333, 0.5, 0.3595], ["C", 0.5, 0.8333, 0.3595], ["C", 0.5, 0.3333, 0.3595], ["C", 0.6667, 0.6667, 0.3595], ["C", 0.8333, 0.0, 0.3595], ["C", 0.6667, 0.1667, 0.3595], ["C", 0.8333, 0.5, 0.3595], ["C", 0.0, 0.8333, 0.3595], ["C", 0.0, 0.3333, 0.3595], ["H", 0.1667, 0.6667, 0.3365], ["H", 0.3333, 0.0, 0.3365], ["H", 0.1667, 0.1667, 0.3365], ["H", 0.3333, 0.5, 0.3365], ["H", 0.5, 0.8333, 0.3365], ["H", 0.5, 0.3333, 0.3365], ["H", 0.6667, 0.6667, 0.3365], ["H", 0.8333, 0.0, 0.3365], ["H", 0.6667, 0.1667, 0.3365], ["H", 0.8333, 0.5, 0.3365], ["H", 0.0, 0.8333, 0.3365], ["H", 0.0, 0.3333, 0.3365], ["Si", 0.0008, 0.4994, 0.0006], ["Si", 0.1661, 0.8284, 0.002], ["Si", 0.9985, 0.9977, 0.0007], ["Si", 0.1684, 0.3273, 0.9984], ["Si", 0.3304, 0.6628, 0.9992], ["Si", 0.3257, 0.1569, 0.9999], ["Si", 0.4991, 0.5018, 0.0006], ["Si", 0.6678, 0.8339, 0.9986], ["Si", 0.4971, 0.001, 0.9985], ["Si", 0.6669, 0.3345, 0.0007], ["Si", 0.8355, 0.6697, 0.0013], ["Si", 0.8341, 0.1681, 0.9989], ["C", 0.1677, 0.6638, 0.0146], ["C", 0.3329, 0.9972, 0.0143], ["C", 0.1652, 0.1636, 0.0139], ["C", 0.3323, 0.4984, 0.0128], ["C", 0.4992, 0.833, 0.0111], ["C", 0.4965, 0.331, 0.0119], ["C", 0.6664, 0.6673, 0.0137], ["C", 0.8311, 0.0003, 0.0131], ["C", 0.6651, 0.1664, 0.0125], ["C", 0.8327, 0.5003, 0.0137], ["C", 0.0011, 0.8319, 0.0144], ["C", 0.0022, 0.3319, 0.0126], ["Si", 0.1672, 0.666, 0.0546], ["Si", 0.3334, 0.9996, 0.0545], ["Si", 0.1661, 0.1661, 0.0542], ["Si", 0.3328, 0.4997, 0.0539], ["Si", 0.4999, 0.8335, 0.0533], ["Si", 0.499, 0.3327, 0.0538], ["Si", 0.6666, 0.6671, 0.0543], ["Si", 0.8326, 0.0003, 0.0538], ["Si", 0.6662, 0.1663, 0.0537], ["Si", 0.8333, 0.5002, 0.0544], ["Si", 0.0001, 0.8329, 0.0546], ["Si", 0.0008, 0.3327, 0.0536], ["C", 0.1667, 0.5, 0.0676], ["C", 0.3333, 0.8333, 0.0676], ["C", 0.1667, 1.0, 0.0676], ["C", 0.3333, 0.3333, 0.0676], ["C", 0.5, 0.6667, 0.0676], ["C", 0.5, 0.1667, 0.0676], ["C", 0.6667, 0.5, 0.0676], ["C", 0.8333, 0.8333, 0.0676], ["C", 0.6667, 1.0, 0.0676], ["C", 0.8333, 0.3333, 0.0676], ["C", 0.0, 0.6667, 0.0676], ["C", 0.0, 0.1667, 0.0676], ["Si", 0.1667, 0.5, 0.1084], ["Si", 0.3333, 0.8333, 0.1084], ["Si", 0.1667, 1.0, 0.1084], ["Si", 0.3333, 0.3333, 0.1084], ["Si", 0.5, 0.6667, 0.1084], ["Si", 0.5, 0.1667, 0.1084], ["Si", 0.6667, 0.5, 0.1084], ["Si", 0.8333, 0.8333, 0.1084], ["Si", 0.6667, 1.0, 0.1084], ["Si", 0.8333, 0.3333, 0.1084], ["Si", 0.0, 0.6667, 0.1084], ["Si", 0.0, 0.1667, 0.1084], ["C", 0.1667, 0.6667, 0.122], ["C", 0.3333, 0.0, 0.122], ["C", 0.1667, 0.1667, 0.122], ["C", 0.3333, 0.5, 0.122], ["C", 0.5, 0.8333, 0.122], ["C", 0.5, 0.3333, 0.122], ["C", 0.6667, 0.6667, 0.122], ["C", 0.8333, 0.0, 0.122], ["C", 0.6667, 0.1667, 0.122], ["C", 0.8333, 0.5, 0.122], ["C", 0.0, 0.8333, 0.122], ["C", 0.0, 0.3333, 0.122], ["Si", 0.1667, 0.6667, 0.1626], ["Si", 0.3333, 0.0, 0.1626], ["Si", 0.1667, 0.1667, 0.1626], ["Si", 0.3333, 0.5, 0.1626], ["Si", 0.5, 0.8333, 0.1626], ["Si", 0.5, 0.3333, 0.1626], ["Si", 0.6667, 0.6667, 0.1626], ["Si", 0.8333, 0.0, 0.1626], ["Si", 0.6667, 0.1667, 0.1626], ["Si", 0.8333, 0.5, 0.1626], ["Si", 0.0, 0.8333, 0.1626], ["Si", 0.0, 0.3333, 0.1626], ["C", 1.0, 0.5, 0.176], ["C", 0.1667, 0.8333, 0.176], ["C", 0.0, 0.0, 0.176], ["C", 0.1667, 0.3333, 0.176], ["C", 0.3333, 0.6667, 0.176], ["C", 0.3333, 0.1667, 0.176], ["C", 0.5, 0.5, 0.176], ["C", 0.6667, 0.8333, 0.176], ["C", 0.5, 1.0, 0.176], ["C", 0.6667, 0.3333, 0.176], ["C", 0.8333, 0.6667, 0.176], ["C", 0.8333, 0.1667, 0.176], ["Si", 1.0, 0.5, 0.2168], ["Si", 0.1667, 0.8333, 0.2168], ["Si", 0.0, 0.0, 0.2168], ["Si", 0.1667, 0.3333, 0.2168], ["Si", 0.3333, 0.6667, 0.2168], ["Si", 0.3333, 0.1667, 0.2168], ["Si", 0.5, 0.5, 0.2168], ["Si", 0.6667, 0.8333, 0.2168], ["Si", 0.5, 1.0, 0.2168], ["Si", 0.6667, 0.3333, 0.2168], ["Si", 0.8333, 0.6667, 0.2168], ["Si", 0.8333, 0.1667, 0.2168], ["C", 0.1667, 0.6667, 0.2303], ["C", 0.3333, 0.0, 0.2303], ["C", 0.1667, 0.1667, 0.2303], ["C", 0.3333, 0.5, 0.2303], ["C", 0.5, 0.8333, 0.2303], ["C", 0.5, 0.3333, 0.2303], ["C", 0.6667, 0.6667, 0.2303], ["C", 0.8333, 0.0, 0.2303], ["C", 0.6667, 0.1667, 0.2303], ["C", 0.8333, 0.5, 0.2303], ["C", 0.0, 0.8333, 0.2303], ["C", 0.0, 0.3333, 0.2303], ["H", 0.1667, 0.6667, 0.2534], ["H", 0.3333, 0.0, 0.2534], ["H", 0.1667, 0.1667, 0.2534], ["H", 0.3333, 0.5, 0.2534], ["H", 0.5, 0.8333, 0.2534], ["H", 0.5, 0.3333, 0.2534], ["H", 0.6667, 0.6667, 0.2534], ["H", 0.8333, 0.0, 0.2534], ["H", 0.6667, 0.1667, 0.2534], ["H", 0.8333, 0.5, 0.2534], ["H", 0.0, 0.8333, 0.2534], ["H", 0.0, 0.3333, 0.2534], ["Be", 0.2448, 0.786, 0.9049], ["O", 0.8011, 0.1139, 0.7634], ["O", 0.8487, 0.2989, 0.6754], ["Ga", 0.6775, 0.5175, 0.9489], ["O", 0.5004, 0.6574, 0.6748], ["O", 0.9131, 0.609, 0.8807], ["O", 0.3995, 0.352, 0.7653], ["Ga", 0.8445, 0.7826, 0.7726], ["Be", 0.3016, 0.968, 0.9535], ["Ga", 0.476, 0.3899, 0.8948], ["O", 0.1262, 0.0566, 0.9144], ["Ga", 0.1516, 0.848, 0.8035], ["O", 0.6818, 0.0024, 0.6687], ["Be", 0.9082, 0.6497, 0.8494], ["O", 0.4367, 0.0117, 0.7203], ["O", 0.3305, 0.9466, 0.9187], ["O", 0.5271, 0.9488, 0.8645], ["Be", 0.6684, 0.0379, 0.8452], ["Be", 0.4425, 0.0198, 0.7527], ["Be", 0.3544, 0.9522, 0.6485], ["Ga", 0.8703, 0.6874, 0.6684], ["O", 0.3034, 0.1202, 0.9649], ["O", 0.9869, 0.9803, 0.9667], ["O", 0.3183, 0.637, 0.6254], ["Be", 0.0454, 0.4962, 0.8089], ["Be", 0.6228, 0.4081, 0.8456], ["O", 0.1441, 0.6468, 0.7935], ["O", 0.2007, 0.0603, 0.8057], ["O", 0.6856, 0.5102, 0.6712], ["O", 0.828, 0.8717, 0.9203], ["O", 0.3299, 0.1741, 0.6234], ["Be", 0.4439, 0.1281, 0.6997], ["Be", 0.5233, 0.6753, 0.7071], ["Be", 0.445, 0.2569, 0.7476], ["Ga", 0.5237, 0.5615, 0.7634], ["Ga", 0.3843, 0.2351, 0.8002], ["O", 0.7043, 0.5847, 0.7767], ["O", 0.1281, 0.658, 0.9202], ["O", 0.386, 0.0925, 0.6695], ["Ga", 0.3468, 0.9196, 0.8559], ["O", 0.4914, 0.2727, 0.7163], ["O", 0.8069, 0.6542, 0.6269], ["O", 0.3461, 0.9182, 0.8166], ["Be", 0.8804, 0.9817, 0.851], ["Ga", 0.6639, 0.8239, 0.662], ["O", 0.0463, 0.7893, 0.8367], ["Be", 0.9763, 0.2314, 0.7532], ["Ga", 0.0743, 0.745, 0.7352], ["Be", 0.7655, 0.4717, 0.8924], ["O", 0.3149, 0.6502, 0.963], ["O", 0.2446, 0.0015, 0.8692], ["Ga", 0.94, 0.2891, 0.8414], ["O", 0.529, 0.74, 0.9114], ["Be", 0.646, 0.011, 0.6358], ["Ga", 0.0554, 0.1072, 0.8034], ["Be", 0.7214, 0.8622, 0.8108], ["Be", 0.6509, 0.5036, 0.6371], ["O", 0.4973, 0.9982, 0.6256], ["Be", 0.8566, 0.8542, 0.9528], ["O", 0.3333, 0.4208, 0.9143], ["O", 0.5346, 0.8089, 0.7228], ["O", 0.8854, 0.9164, 0.8023], ["O", 0.8586, 0.4152, 0.9127], ["O", 0.773, 0.5549, 0.8318], ["O", 0.8156, 0.8198, 0.68], ["Ga", 0.5241, 0.4315, 0.6948], ["Be", 0.2348, 0.603, 0.8553], ["Ga", 0.7815, 0.2808, 0.9409], ["O", 0.6278, 0.7837, 0.7835], ["O", 0.1915, 0.3209, 0.9637], ["O", 0.6556, 0.857, 0.6238], ["O", 0.4745, 0.0068, 0.9631], ["O", 0.6403, 0.1461, 0.9151], ["Be", 0.2697, 0.0618, 0.9011], ["O", 0.9032, 0.3351, 0.8039], ["Be", 0.6944, 0.2253, 0.8845], ["O", 0.8296, 0.6826, 0.965], ["O", 0.7809, 0.1785, 0.8635], ["Ga", 0.5232, 0.7719, 0.8709], ["Be", 0.2635, 0.3775, 0.7813], ["O", 0.3083, 0.3631, 0.8144], ["Be", 0.0634, 0.173, 0.6411], ["O", 0.3443, 0.5518, 0.7711], ["O", 0.006, 0.0298, 0.6251], ["O", 0.8013, 0.1523, 0.6254], ["Be", 0.1349, 0.656, 0.953], ["Be", 0.7789, 0.1804, 0.792], ["Be", 0.0861, 0.9164, 0.8581], ["O", 0.3175, 0.8162, 0.6706], ["O", 0.5092, 0.5062, 0.6249], ["O", 0.5094, 0.5151, 0.964], ["O", 0.6826, 0.3697, 0.6259], ["O", 0.8294, 0.1765, 0.9639], ["O", 0.9573, 0.7593, 0.7111], ["O", 0.6771, 0.3526, 0.9643], ["Be", 0.9701, 0.9569, 0.9034], ["Be", 0.3901, 0.4679, 0.8396], ["O", 0.3847, 0.6109, 0.8501], ["Ga", 0.0368, 0.3444, 0.6904], ["O", 0.984, 0.6063, 0.668], ["O", 0.9768, 0.1377, 0.8365], ["O", 0.3672, 0.3456, 0.6702], ["O", 0.0263, 0.3305, 0.7284], ["Be", 0.8663, 0.8356, 0.7116], ["O", 0.2622, 0.739, 0.8737], ["Ga", 0.6734, 0.918, 0.7527], ["Ga", 0.336, 0.4888, 0.6496], ["O", 0.1749, 0.3259, 0.6255], ["O", 0.1801, 0.8187, 0.9667], ["O", 0.0902, 0.4821, 0.8415], ["O", 0.6592, 0.5123, 0.9111], ["O", 0.0971, 0.2445, 0.7757], ["O", 0.1906, 0.5046, 0.6726], ["O", 0.0339, 0.8028, 0.7697], ["O", 0.6805, 0.8281, 0.9632], ["Be", 0.8347, 0.1512, 0.6623], ["O", 0.2006, 0.8331, 0.6269], ["O", 0.0095, 0.4987, 0.6236], ["O", 0.5473, 0.5668, 0.7235], ["Ga", 0.3906, 0.8359, 0.7055], ["O", 0.0081, 0.5167, 0.9662], ["O", 0.6491, 0.0662, 0.8117], ["O", 0.2296, 0.7229, 0.7334], ["O", 0.9938, 0.1763, 0.6697], ["Be", 0.3602, 0.207, 0.6544], ["Ga", 0.8522, 0.4237, 0.6493], ["Be", 0.6738, 0.827, 0.929], ["O", 0.4347, 0.1387, 0.7684], ["O", 0.9619, 0.9329, 0.8701], ["Be", 0.4986, 0.0407, 0.9293], ["Be", 0.4918, 0.9737, 0.8004], ["Ga", 0.2409, 0.22, 0.9371], ["Ga", 0.3952, 0.5732, 0.9382], ["Ga", 0.3007, 0.695, 0.7692], ["O", 0.6568, 0.3384, 0.8726], ["O", 0.7071, 0.8901, 0.8445], ["O", 0.3912, 0.2149, 0.9121], ["O", 0.4562, 0.8986, 0.77], ["Be", 0.9857, 0.5677, 0.9045], ["O", 0.818, 0.8698, 0.74], ["Be", 0.6934, 0.4925, 0.8039], ["O", 0.4969, 0.4433, 0.8575], ["O", 0.5705, 0.3382, 0.8134], ["Ga", 0.171, 0.6514, 0.6498]]}, "definitions": "The barrier for holes is the channel's valence edge less the insulator's, and that for electrons is the insulator's conduction edge less the channel's. By our own rule, the glass's valence edge passes over one filled level for every 20 anions, which in oxides usually puts it 0.2 to 0.7 eV under the highest, and with nitrogen can put it further. Its conduction edge passes over up to as many empty levels that are spread over fewer than ten atoms.", "run_times": ["r²SCAN and HSE06 on the channel's crystal (8 atoms): 8 s on 16 vCPUs (Intel Xeon).", "melt, quench and vibrations of the glass with PET-MAD, 6 runs (132 atoms): 1,342 to 3,944 s each on 4 vCPUs (AMD EPYC, Intel Xeon).", "r²SCAN relaxation of the glass in the DFT code, 6 runs (132 atoms): 163 to 310 s each on 16 vCPUs (AMD EPYC, Intel Xeon).", "levels of the glass in the DFT code, once with HSE06 and twice with dielectric-dependent PBE0, 6 runs (132 atoms): 235 to 368 s each on 16 vCPUs (AMD EPYC).", "melt and quench of the insulator on the channel with PET-MAD, 10 runs (312 atoms): 1,111 to 2,030 s each on 16 vCPUs (AMD EPYC, Intel Xeon).", "r²SCAN relaxation of the stack in the DFT code, 10 runs (408 atoms): 154 to 511 s each on 16 vCPUs (AMD EPYC, Intel Xeon)."]}